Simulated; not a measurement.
{"formula": "MgZn2As2", "space_group": "P-3m1", "property": "effective masses", "method": {"name": "r²SCAN without spin–orbit coupling or phonons, as the bare bands' conductivity masses, averaged over each edge's carriers at 300 K", "program": "The DFT code and BoltzTraP2 26.3.1", "known_error": "In our tests against HSE06 with spin–orbit coupling, r²SCAN's mean masses were 8% off for the electrons of 12 semiconductors and 13% off for the holes of nine, which were mostly too light."}, "notes": ["A carrier's mass is the harmonic mean over directions.", "The distance to the next band is the least at one k-point, among the states within 0.1 eV of the edge.", "Spin–orbit coupling splits a degenerate valence top, and can make the holes' density-of-states mass lighter.", "Coordinates of k are in the reciprocal axes of the conventional cell."], "caution": "The crystal's structure or ground state is in some doubt; see the notes after the results.", "values": {"electron_mass_mₑ": 0.19, "electron_masses_by_direction_mₑ": {"in the ab plane": 0.2, "along c": 0.18}, "electron_density_of_states_mass_mₑ": 0.69, "effective_density_of_conduction_states_at_300_K_per_cm3": 1.4e+19, "conduction_bottom_at": "near k = (0.41, 0, 0.34)", "distance_to_the_next_conduction_band_eV": 1.23, "hole_mass_mₑ": 0.76, "hole_masses_by_direction_mₑ": {"in the ab plane": 0.65, "along c": 1.1}, "hole_density_of_states_mass_mₑ": 1.4, "effective_density_of_valence_states_at_300_K_per_cm3": 4.2e+19, "valence_top_at": "Γ", "distance_to_the_next_valence_band_eV": 0.0}, "structure": {"cell": {"a": 4.05, "c": 6.688}, "sites": [["Mg", "1a", 0, 0, 0], ["Zn", "2d", "1/3", "2/3", 0.3732], ["As", "2d", "1/3", "2/3", 0.7605]], "relaxed_in": "r²SCAN", "starting_structure": "a calculated one, made by putting other elements into a structure from the Materials Project or the Crystallography Open Database and relaxing it with the learned potential PET-OMat"}, "ground_state": {"method": "r²SCAN", "program": "dft", "energy_above_hull_meV_per_atom": 0, "magnetic_order": "none"}, "notes_on_the_results": {"notes": ["Two bands meet at the valence top.", "The remaining notes are on the crystal's structure and ground state.", "In r²SCAN, a gap as narrow as this crystal's is often half the real one, or less."]}, "run_times": {"this_property": ["r²SCAN single point with band energies, 6 runs (5 atoms, 288 k-points): from 5 s (bands at 1 k-point) to 11 s (bands at 253 k-points) on 4 vCPUs (AMD EPYC), summing to 50 s.", "BoltzTraP2, band interpolation and Boltzmann transport (5 atoms, 4 bands, 530 irreducible k-points): 8 s on 4 vCPUs (AMD EPYC).", "Together these used 3.9 vCPU-minutes."]}}